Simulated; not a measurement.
{"property": "capture of carriers at a defect's level", "host": "β-Si₃N₄", "formula": "Si3N4", "space_group": "P6_3/m", "defect": "C on a site of N next to Ti on a site of Si", "symbol": "C_N–Ti_Si", "level": "(-1/-2)", "lies_on": "site 2 of N's 2 kinds (3 Si at a mean 1.74 Å in the crystal)", "series": ["Capture at the levels of C_N–Ti_Si in β-Si₃N₄", "Capture at the (-1/-2) level of C_N in β-Si₃N₄, alone and with a neighbouring defect", "Capture at the (-1/-2) level of Ti_Si in β-Si₃N₄, alone and with a neighbouring defect"], "method": "Every value is calculated by DFT, and not measured, in our plane-wave PAW DFT code. Each is under its method's name: the screened hybrid HSE06; DD-r²SCAN, which is r²SCAN with a share of 1/ε∞ = 0.248 of unscreened exact exchange; the middle-range hybrid HISS; or plain r²SCAN, whose gap is too narrow. The cell has 168 sites, on r²SCAN's lattice, with one mean-value k-point and smooth cutoffs centred on 480 eV (HSE06 and HISS) and 510 eV (DD-r²SCAN and r²SCAN). Each charge's start came from a search of many sites, shapes and spins in r²SCAN and HSE06, on an earlier build. HSE06 relaxed those starts. To find two states that a downhill path joins, one charge's structure is then given the other charge and relaxed. Each method relaxed both states at those spins, and followed each along the line through the minima, with closed shells kept unpolarised. Lower electronic states were searched for at both minima's structures, and not at the other points. The points take a looser SCF tolerance than the default, which moved a test's energy by under 0.2 meV. Where the carrier leaves its orbital on the defect, the difference of the two curves is extended as a straight line. Levels have Kumagai and Oba's correction (Phys. Rev. B 89, 195205), and count from that method's own band edges. The ions beyond the cell are added, as a second vibration that a point charge displaces, to the relaxation energies, Huang–Rhys factors, light, barriers and cross-sections. Cross-sections follow Alkauskas, Yan and Van de Walle (Phys. Rev. B 90, 075202), on each method's anharmonic curves. All take HSE06's electron–phonon coupling with the bands within 26 meV of the edge, uncorrected for the cell's charge, and a point charge's Sommerfeld factor at HSE06's harmonic mean mass. That analysis is by our own code. There is no spin–orbit coupling, dispersion term, vibrational entropy or narrowing of the gap by vibrations.", "lab_check": {"result": "This kind missed most of the marks that were set before it was compared with measurements. Only its levels passed. The figures are HSE06's, mostly for Si, Ge and GaN, and no gate oxide or silicon nitride was checked.", "levels": "Passed in HSE06 and DD-r²SCAN, and missed in the other two. 55 of 57 were found, and missed by 0.13 eV on average (10% of the gap), and by up to 0.67. DD-r²SCAN's missed by 0.13, HISS's by 0.18 and r²SCAN's by 0.28. Differences within a host missed by 0.14 eV, which is 90% of their mean size, though those over 0.2 eV had the right sign in 93% of pairs. The only three in oxides (Ga₂O₃ and ZnO) were all about 0.4 eV too shallow (34 to 71% of their depth). HSE06's gaps of GaN and AlN are 8% too narrow, and the other hybrids' 5 to 16% too wide. Oxides' gaps may be further off.", "relaxation_energies": "Missed. 20 were too large by 0.17 eV on average (53% of the measured mean), as an offset and not a factor, and the other hybrids' were larger still. In GaN about 0.07 eV of that comes from how the measured ones are defined. Changes within a host were good to 28%, and those over 0.1 eV had the right sign in 96% of pairs. Ten phonon energies were 37% too low, largely as they leave out the ions beyond the cell.", "light": "Missed. All 16 energies were too low, by 0.45 eV on average (17%; DD-r²SCAN's missed by 12% and HISS's by 11%) and by up to 1.3 in ZnO, though changes over 0.2 eV within a host all had the right sign. Ten widths in GaN were within 11% on average, but their order was unreliable.", "cross_sections": "Missed badly. 30 of 44 got a value. The 16 that release under three times their relaxation energy were off by a median factor of 10, and by up to 10⁵. The other 14 were off by a median factor of about 6,000, and by up to 10¹⁰ or more, nearly all too low, as were all 7 at attractive centres.", "barriers": "Missed. The cross-sections' own had a value for only 11, which missed by 0.02 eV on average, or as much as their size. Of the 16 classical barriers on the curves, 8 were under 0.1 eV, and the rest were 0.12 to 2.3 eV. So a high barrier or a small cross-section here doesn't show that the real capture is slow."}, "known_error": "A random sample, of 69 levels of 25 defects, was repeated in HSE06 in a cell about twice as large, at one k-point. In gaps over 2 eV the levels moved by 0.3% of the gap on average, the relaxation energies by 1.5% of their mean and the barriers by 5% of theirs. In narrower gaps those were 1.3%, 7% and 27%, the last mostly in a few cases. Cross-sections typically moved under twofold, but at worst by over 10⁵ (in Ge). By the later, fuller set of those repeats, about one in nine distances between the minima, and one in seven Huang–Rhys factors, moved by 10% or more. Searching 26 crossings in all coordinates changed their barriers by about 20% of their mean, and lowered 5 by over 0.1 eV. In a small cell, VASP's HSE06 repeated 172 sums of the two relaxation energies to 0.3% of their mean in the wider gaps, and to 0.5% in the narrower. In one more it ended in another electronic state, and was 55% higher. A barrier that rests on an extended curve is rough. Searching 61 defects again, with three times the random moves, found a lower state at 7 of their 183 stable charges (4%).", "definitions": "Q is the mass-weighted distance along the straight line from the higher charge's minimum (x = 0) to the lower's (x = 1). A charge's relaxation energy is its energy at the other's structure above its own minimum. Its phonon energy is from the cell's curvature along Q about that minimum, and its Huang–Rhys factor counts the phonons in its relaxation. A barrier on the curves is the least classical energy at which the two states meet, with the carrier at its band's edge. Tunnelling or a crossing off the line can make a real activation energy far lower, and a repulsive centre's field adds to it. Marcus's is (released − λ)²/4λ, for the mean relaxation energy λ, where the two are within twofold. A capture is inverted if it releases more than the final charge's relaxation energy. Light's energies are vertical ones, between the level and that band's edge. They're given where they lie in the gap and both charges keep the carrier on the defect, and don't show that it glows. A width is at half height, for a Gaussian. It takes one vibration along the line for all those in the cell, and so is narrower than they would give wherever soft and stiff ones both take part. A cross-section is for direct capture by many phonons alone, into one final structure, and is the coefficient over √(3kT/m), with the density-of-states mass. It leaves out capture through excited or hydrogen-like states, other vibrations, Auger capture and light, so a real one can be far larger. The carrier is taken to be in its band, though many oxides trap holes by themselves. A host's atom between the sites, with an empty site beside it, has sometimes just swung aside by about 1 Å, with its bonds whole. A small v is a vacancy.", "notes_with_values_in_HSE06_unless_they_name_another_method": ["Some of these results are doubtful; see the notes after them."], "band_gap_eV": {"HSE06": 5.77, "DD-r²SCAN": 6.95, "HISS": 6.62, "r²SCAN": 4.99}, "level_above_valence_band_eV": {"HSE06": 4.8, "DD-r²SCAN": 5.3, "HISS": 5.14, "r²SCAN": 4.3}, "distance_between_the_minima_u½Å": {"HSE06": 1.18, "DD-r²SCAN": 1.11, "HISS": 1.07, "r²SCAN": 1.28}, "longest_move_of_an_atom_Å": {"HSE06": 0.12, "DD-r²SCAN": 0.11, "HISS": 0.1, "r²SCAN": 0.13}, "part_of_each_relaxation_energy_from_ions_beyond_the_cell_eV": 0.21, "states": [{"charge": -1, "net_spin_μB": 0, "structure_in_HSE06": "One C lies on a 3-fold site of N, with 2 Si at 1.75 Å and 1 Ti at 1.85 Å. One Ti lies on a 4-fold site of Si, with 1 C at 1.85 Å and 3 N at 1.90 Å. Those two atoms are 1.85 Å apart.", "relaxation_energy_eV": {"HSE06": 0.73, "DD-r²SCAN": 0.75, "HISS": 0.78, "r²SCAN": 0.74}, "phonon_energy_meV": {"HSE06": 57, "DD-r²SCAN": 62, "HISS": 66, "r²SCAN": 53}, "Huang_Rhys_factor": {"HSE06": 11.0, "DD-r²SCAN": 10.0, "HISS": 10.0, "r²SCAN": 12.0}}, {"charge": -2, "net_spin_μB": 1, "structure_in_HSE06": "One C lies on a 3-fold site of N, with 2 Si at 1.73 Å and 1 Ti at 1.95 Å. One Ti lies on a 4-fold site of Si, with 1 C at 1.95 Å and 3 N at 1.95 Å. Those two atoms are 1.95 Å apart.", "relaxation_energy_eV": {"HSE06": 0.69, "DD-r²SCAN": 0.72, "HISS": 0.76, "r²SCAN": 0.65}, "phonon_energy_meV": {"HSE06": 53, "DD-r²SCAN": 59, "HISS": 63, "r²SCAN": 49}, "Huang_Rhys_factor": {"HSE06": 11.0, "DD-r²SCAN": 10.0, "HISS": 10.0, "r²SCAN": 11.0}}], "electron_capture": {"reaction": "C_N–Ti_Si(-1) + e⁻ → C_N–Ti_Si(-2)", "centre": "repulsive", "energy_released_eV": {"HSE06": 0.97, "DD-r²SCAN": 1.65, "HISS": 1.49, "r²SCAN": 0.68}, "barrier_on_the_curves_eV": {"HSE06": 0.03, "r²SCAN": 0.0}, "Marcus's_barrier_eV": {"HSE06": 0.02, "DD-r²SCAN": 0.28, "HISS": 0.17, "r²SCAN": 0.0}, "emitted_light_eV": {"HSE06": 0.28, "DD-r²SCAN": 0.93, "HISS": 0.73}, "its_width_at_0_K_eV": {"DD-r²SCAN": 0.56, "HISS": 0.58}, "absorbed_light_that_frees_the_carrier_eV": {"HSE06": 1.69, "DD-r²SCAN": 2.4, "HISS": 2.27, "r²SCAN": 1.43}, "direct_multiphonon_cross_section_at_300_K_cm²": {"HSE06": 9.4e-18, "DD-r²SCAN": 1.1e-19, "HISS": 6.6e-19, "r²SCAN": 2e-17}, "its_range_among_the_hybrids_in_decades": 1.9, "in_HSE06": {"coupling_eV_per_u½Å": 0.054, "coupling_taken_at": "C_N–Ti_Si(-2)", "Sommerfeld_factor_at_300_K": 0.0019, "coefficient_at_300_K_cm³_per_s": 1.3e-10, "cross_section_cm²": {"150 K": 1.4e-18, "450 K": 2.3e-17}, "its_activation_energy_near_300_K_eV": 0.06}}, "hole_capture": {"reaction": "C_N–Ti_Si(-2) + h⁺ → C_N–Ti_Si(-1)", "centre": "attractive", "energy_released_eV": {"HSE06": 4.8, "DD-r²SCAN": 5.3, "HISS": 5.14, "r²SCAN": 4.3}, "barrier_on_the_curves_eV": {"HSE06": "over 2.5", "DD-r²SCAN": "over 2.5", "HISS": "over 2.5", "r²SCAN": "over 2.5"}, "Marcus's_barrier_eV": {"HSE06": "over 2.5", "DD-r²SCAN": "over 2.5", "HISS": "over 2.5", "r²SCAN": "over 2.5"}, "emitted_light_eV": {"HSE06": 4.07, "DD-r²SCAN": 4.55, "HISS": 4.36, "r²SCAN": 3.56}, "its_width_at_0_K_eV": {"HSE06": 0.56, "DD-r²SCAN": 0.58, "HISS": 0.59, "r²SCAN": 0.56}, "absorbed_light_that_frees_the_carrier_eV": {"HSE06": 5.49, "DD-r²SCAN": 6.02, "HISS": 5.89, "r²SCAN": 4.96}, "doubts_on_the_cross_section": "In HSE06 the capture releases over three times its relaxation energy, where one vibration gives far too little, and other routes usually take over. An attractive centre often captures much faster through its hydrogen-like states.", "direct_multiphonon_cross_section_at_300_K_cm²": {"HSE06": "under 1e-24", "DD-r²SCAN": "under 1e-24", "HISS": "under 1e-24", "r²SCAN": "under 1e-24"}, "in_HSE06": {"coupling_eV_per_u½Å": 0.011, "coupling_taken_at": "C_N–Ti_Si(-1)", "Sommerfeld_factor_at_300_K": 41.0}}, "agreement_between_methods": {"the_level_lies": {"in the gap's upper half": "HSE06, DD-r²SCAN, HISS and r²SCAN"}, "the_lower_barrier_on_the_curves_is": {"the electron's": "HSE06, DD-r²SCAN, HISS and r²SCAN"}, "the_electron's_capture_is": {"inverted": "HSE06, DD-r²SCAN, HISS and r²SCAN"}, "the_hole's_capture_is": {"inverted": "HSE06, DD-r²SCAN, HISS and r²SCAN"}, "range_of_λ_among_the_hybrids_as_percent_of_its_mean": 8}, "atoms_in_HSE06": {"orbital_that_takes_the_carrier": "By Löwdin's projections at x = 0.5 and one k-point, which can make like atoms differ, it has 72% on Ti1 (mostly d) and 6% on C1 (mostly p), and 1% on the half of the atoms that is furthest from the defect.", "bonds_and_near_distances_that_change_most_Å_from_-1_to_-2": ["N4–Ti1 2.970 → 2.842", "C1–Ti1 1.847 → 1.945", "N1–Ti1 1.904 → 1.950", "N2–Ti1 1.904 → 1.950", "N3–Ti1 1.904 → 1.945", "Si3–N2 1.692 → 1.661"], "columns": "atom | place at x = 0, in Å from the defect's middle | move to x = 1, in Å | moments at x = 0 and 1, in μB | Bader charges likewise", "nearest_atoms": ["C1 | -0.13 0.91 0.00 | 0.03 -0.02 0.00 | 0.00 0.01 | -2.42 -2.60", "Ti1 | 0.13 -0.91 0.00 | 0.03 -0.12 0.00 | 0.00 0.71 | 2.02 1.81", "Si1 | -0.14 1.86 1.48 | 0.01 -0.03 -0.03 | 0.00 0.01 | 3.13 3.11", "Si2 | -0.14 1.86 -1.48 | 0.01 -0.03 0.03 | 0.00 0.01 | 3.13 3.11", "N1 | 0.98 -1.35 -1.65 | 0.01 -0.04 -0.08 | 0.00 0.03 | -2.20 -2.29", "N2 | 0.98 -1.34 1.65 | 0.01 -0.03 0.08 | 0.00 0.03 | -2.20 -2.29", "N3 | -1.66 -1.56 0.00 | -0.04 -0.04 0.00 | 0.00 0.01 | -2.19 -2.25", "N4 | -0.14 -3.87 0.00 | 0.00 0.01 0.00 | 0.00 0.00 | -2.40 -2.40", "Si3 | 2.53 -1.99 1.50 | -0.02 0.01 -0.01 | 0.00 0.04 | 3.19 3.18"]}, "curves_in_HSE06": {"columns": "x | Q in u½Å | the cell's energy in eV above its own minimum, of C_N–Ti_Si(-1) | of C_N–Ti_Si(-2). Brackets mark a point that the curve leaves out, as one charge's electrons are changing their state there or before it, and a dash one that wasn't obtained.", "points": ["-2.11 | -2.50 | 2.608 | (4.359)", "-1.56 | -1.85 | 1.407 | (3.077)", "-1.04 | -1.23 | 0.607 | 1.971", "-0.51 | -0.61 | 0.145 | 1.092", "0.00 | 0.00 | 0.000 | 0.479", "0.25 | 0.30 | 0.034 | 0.270", "0.50 | 0.59 | 0.133 | 0.120", "0.75 | 0.89 | 0.297 | 0.030", "1.00 | 1.18 | 0.522 | 0.000", "1.54 | 1.82 | 1.212 | 0.139", "2.13 | 2.52 | 2.253 | 0.596", "2.73 | 3.23 | 3.626 | 1.394", "3.38 | 4.00 | 5.390 | 2.592"]}, "host_crystal": {"primitive_cell_Å": ["0.0000 0.0000 -2.9061", "3.8027 -6.5865 0.0000", "-7.6055 0.0000 0.0000"], "supercell_matrix": [[0, 2, 1], [0, 1, -1], [-4, -1, 0]], "nearest_image_Å": 13.2, "means_over_directions_in_r²SCAN": {"optical_permittivity": 4.02, "static_permittivity": 7.75, "mean_longitudinal_optical_phonon_meV": 130}, "masses_of_one_band_and_valley_in_HSE06": {"electron": {"density_of_states": 0.71, "harmonic_mean": 0.47}, "hole": {"density_of_states": 1.0, "harmonic_mean": 0.96}}}, "notes_on_the_results": {"notes_with_values_in_HSE06_unless_they_name_another_method": ["In the search for starts this pair at -2 lay above its separated parts at every Fermi level, so there it isn't bound, and would last only while they can't move."]}, "run_times": ["HSE06 relaxation and search for lower electronic states in our DFT code, 3 runs (168 atoms): 19 to 24 s each on one H100.", "HSE06 in our DFT code: both charges' relaxations, the points of both curves, and the searches for lower electronic states (168 atoms): 152 s on one H100.", "HSE06 relaxation of the perfect supercell, and band edges in the primitive cell, in our DFT code (168 atoms): 27 s on one H200.", "HSE06 electron–phonon couplings with the band edges in our DFT code (168 atoms): 107 s on one H100.", "DD-r²SCAN in our DFT code: both charges' relaxations, the points of both curves, and the searches for lower electronic states (168 atoms): 258 s on one H100.", "DD-r²SCAN relaxation of the perfect supercell, and band edges in the primitive cell, in our DFT code (168 atoms): 17 s on one H200.", "HISS in our DFT code: both charges' relaxations, the points of both curves, and the searches for lower electronic states (168 atoms): 332 s on one H100.", "HISS relaxation of the perfect supercell, and band edges in the primitive cell, in our DFT code (168 atoms): 37 s on one H200.", "r²SCAN in our DFT code: both charges' relaxations, the points of both curves, and the searches for lower electronic states (168 atoms): 655 s on 32 vCPUs (AMD EPYC 9755).", "r²SCAN relaxation of the perfect supercell, and band edges in the primitive cell, in our DFT code (168 atoms): 12 s on 32 vCPUs (AMD EPYC)."]}